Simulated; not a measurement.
{"formula": "Y3Mn2Ge7", "space_group": "Cmmm", "property": "orbital make-up of the electronic states", "method": {"name": "r²SCAN, with Löwdin's projections of the states", "program": "our DFT code", "known_error": "In our tests on 61 crystals, our DFT code and VASP agreed within 0.05 eV on a centre and 1 point on a share nine times in ten, but another choice of orbitals often changes a share by 10 to 60% of itself, and typically moves a centre by 0.1 eV, or by 0.3 for an early metal's d and 0.7 for a metal's p."}, "notes": ["Our DFT code projects the states on free atoms' orbitals, made orthogonal by Löwdin's method, and our own script averages over energy, so counts and shares are approximate.", "A shell's centre is the mean energy of the middle 80% of its filled states, over all its element's atoms, and its marks are the means around their 10% and 90% points. Its count includes its share of the bonds, so a formally empty shell has one too.", "Energies are from the Fermi level, and states are counted down to −12 eV, or −17 for Y 4d, Ge 4s and Ge 4p. A shell may have gaps between its marks, so its centre is a mean and needn't be a level. Weight in a distant band can pull a mark far out, and the centre too.", "Densities of states are of both spins, and are converged to about 5%, except beside narrow peaks and in dips. Those at the Fermi level are averaged over about 0.1 eV, so beside a steep edge they take in its tail.", "The rest of the states lies in shells that aren't named, such as most elements' outer s, or in no orbital, as between the atoms. Most metals' empty p shells aren't projected on, so their neighbours' counts and shares take in part of that weight.", "The d shell of Y is wide enough to take in part of the neighbours' states, so its weight in the filled states and at the Fermi level can be too high.", "The remaining notes are on the crystal's structure and ground state.", "A non-collinear magnetic order, of which none was calculated, may be lower.", "r²SCAN can give a metal moments that are too large, or that the real one lacks, and can choose the wrong order."], "caution": "The crystal's structure or ground state is in some doubt; see the notes after the results.", "values": {"filled_shells": {"Y 4d": {"electrons_per_atom": 2.1, "centre_eV": -2.88, "lower_mark_eV": -8.7, "upper_mark_eV": -0.5}, "Mn 3d": {"electrons_per_atom": 5.9, "centre_eV": -2.41, "lower_mark_eV": -4.3, "upper_mark_eV": -0.7}, "Ge 4s": {"electrons_per_atom": 1.4, "centre_eV": -8.71, "lower_mark_eV": -11.0, "upper_mark_eV": -4.1}, "Ge 4p": {"electrons_per_atom": 2.8, "centre_eV": -3.2, "lower_mark_eV": -7.2, "upper_mark_eV": -0.9}}, "states_at_the_fermi_level_per_eV_per_atom": 0.43, "mean_states_per_eV_per_atom_in_ranges_from_the_fermi_level": {"−1.5 to 0 eV": 0.54, "−0.3 to 0 eV": 0.42, "0 to 0.3 eV": 0.5, "0 to 1.5 eV": 0.46}, "shares_at_the_fermi_level_percent": {"Ge 4p": 34, "Mn 3d": 28, "Y 4d": 26, "Ge 4s": 7, "the rest": 5}, "states_at_the_fermi_level_per_eV_per_atom_of_its_element": {"Y 4d": 0.44, "Mn 3d": 0.73, "Ge 4s": 0.052, "Ge 4p": 0.25}}, "structure": {"cell": {"a": 4.267, "b": 25.332, "c": 4.28}, "sites": [["Y", "2a", 0, 0, 0], ["Y", "4j", 0, 0.3154, 0.5], ["Mn", "4i", 0, 0.1268, 0], ["Ge", "2c", 0.5, 0, 0.5], ["Ge", "4i", 0, 0.2208, 0], ["Ge", "4i", 0, 0.4119, 0], ["Ge", "4j", 0, 0.0874, 0.5]], "relaxed_in": "r²SCAN", "starting_structure": "a calculated one from the Alexandria database"}, "ground_state": {"method": "r²SCAN", "program": "our DFT code", "energy_above_hull_meV_per_atom": 111, "magnetic_order": "antiferromagnetic"}, "notes_on_the_results": {"notes": ["Within 1.5 eV of the Fermi level the density of states, per eV and atom and averaged over about 0.1 eV, is highest (0.63) at −1.25 eV. Within 1.5 eV of the Fermi level it is lowest (0.39) at +0.55 eV.", "The remaining notes are on the crystal's structure and ground state.", "In its magnetic order, a distortion strains the crystal by up to 0.5% and shifts atoms by up to 0.03 Å, which is averaged out in the structure that is given."]}, "run_times": {"this_property": ["Our DFT code, r²SCAN single point with density of states (24 atoms, 120 k-points, 720-point k-mesh for the density of states, spin-polarised): 5.8 min on 16 vCPUs (AMD EPYC)."]}}